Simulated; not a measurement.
{"material": "amorphous Al₂Si₂O₇ on 4H-SiC", "family": "amorphous insulators on GaN and silicon carbide", "design": {"channel": "4H-SiC", "host": "Al", "guest": "Si", "share": 0.5, "nitrogen": 0}, "what": "one periodic stack of amorphous Al₂Si₂O₇ and 4H-SiC(0001), with two interfaces", "formula": "Al20C120H24O82Si140", "method": "Quenched from the melt with the learned potential PET-MAD, and partly relaxed in r²SCAN with the channel's inner planes held. The barriers use this stack's line-up, HSE06 edges for the channel, and dielectric-dependent PBE0 edges for the vibrating glass. The channel is two mirrored halves, whose backs are capped with hydrogen and face each other across a gap.", "check_against_measurements": {"summary": "Barriers for holes were compared with 18 photoemission values from three groups, mostly of simple oxides on GaN. A change of insulator within one group's values was 0.63 eV off, against 1.03 eV for predicting no change, but among the metal oxides alone it was hardly better than predicting no change. Barriers for electrons failed the same check (1.6 eV off, no better than no change), and oxynitrides, the interface's own dipole and the other properties are unchecked.", "properties": {"barrier for holes": {"bar": "missed, with an error in a change of 0.63 eV, where 0.5 was allowed and predicting no change gives 1.03", "least_change_taken_as_resolved": "0.65 eV"}}, "failed": {"barrier for electrons": "an error in a change of 1.63 eV, against a bar of 0.50 and 1.60 for predicting no change"}}, "known_limit": "Against 12 measured cases on GaN and SiC, ten of this method's conduction edges were within about 0.8 eV, as often high as low. MgO's was about 3 eV too low, and that of an oxide of Al and Ti 1.5 eV too high. So a change in the barrier for electrons between insulators was no better than predicting none.", "caveats": ["By our own rule, a cell is partly crystallised if its cations' strongest Bragg peak is over half a perfect crystal's. Glassy ones have 0.15 to 0.4 of it, and some lie between.", "The hybrid's gaps of these glasses can miss those of real films by about 2 eV either way. Silica's is 9.9 eV against a measured 8.9 (Afanas'ev and Stesmans, 2000), and MgO's barriers on GaN are 2.3 eV for holes and 0.1 for electrons, against a measured 1.2 and 2.8 (Supardan and colleagues, 2019)."], "against_photoemission": "This very pair wasn't compared. In the check's Al₂O₃ on 4H-SiC, the insulator's conduction edge over the channel's valence edge is 0.82 eV below one group's measured value, and the barrier for holes is 0.71 eV above one group's measured value. In the check's Al₂Hf₂O₇ on 4H-SiC, the insulator's conduction edge over the channel's valence edge is 0.24 eV below one group's measured value, and the barrier for holes is 1.01 eV above one group's measured value. In the check's SiO₂ on 4H-SiC, the insulator's conduction edge over the channel's valence edge is 0.13 eV above one group's measured value, and the barrier for holes is 0.88 eV above one group's measured value. This design may miss by another amount.", "quench_ps": 13.8, "partly_crystallised": false, "strongest_bragg_peak_of_the_cations": 0.334, "barriers_ev": {"electrons": 1.383, "holes": 4.035}, "r2scan_gap_at_one_k_point_ev": 2.13, "largest_force_left_ev_angstrom": 0.081, "structure_from_learned_potential": {"lattice_angstrom": [[9.228, 5.328, 0.0], [-9.228, 5.328, 0.0], [0.0, 0.0, 44.812]], "sites_fractional": [["Si", 0.9949, 0.5051, 0.6119], ["Si", 0.1711, 0.8364, 0.6117], ["Si", 0.008, 0.0052, 0.6125], ["Si", 0.1715, 0.3356, 0.6107], ["Si", 0.3354, 0.6669, 0.6111], ["Si", 0.3356, 0.1688, 0.6094], ["Si", 0.5021, 0.5011, 0.6096], ["Si", 0.6648, 0.8323, 0.6121], ["Si", 0.5045, 0.0048, 0.6124], ["Si", 0.6686, 0.3329, 0.6104], ["Si", 0.8331, 0.668, 0.6104], ["Si", 0.8404, 0.1768, 0.6132], ["C", 0.1673, 0.6671, 0.5984], ["C", 0.3371, 0.0024, 0.5973], ["C", 0.1682, 0.1687, 0.596], ["C", 0.3348, 0.5011, 0.5965], ["C", 0.501, 0.8362, 0.5977], ["C", 0.5026, 0.3348, 0.5969], ["C", 0.6686, 0.6697, 0.5966], ["C", 0.8362, 0.0035, 0.6008], ["C", 0.672, 0.168, 0.5973], ["C", 0.8315, 0.5016, 0.5962], ["C", 0.0024, 0.8363, 0.5982], ["C", 0.0046, 0.3402, 0.5986], ["Si", 0.1667, 0.6664, 0.5557], ["Si", 0.334, 0.0001, 0.5553], ["Si", 0.1666, 0.1667, 0.5547], ["Si", 0.3331, 0.4999, 0.5549], ["Si", 0.5001, 0.834, 0.5556], ["Si", 0.5005, 0.3336, 0.5549], ["Si", 0.667, 0.6673, 0.555], ["Si", 0.8336, 0.0007, 0.5564], ["Si", 0.6678, 0.1665, 0.5554], ["Si", 0.8329, 0.5001, 0.5548], ["Si", 0.0005, 0.8342, 0.5557], ["Si", 0.0005, 0.3347, 0.5558], ["C", 0.1667, 0.5, 0.5414], ["C", 0.3333, 0.8333, 0.5414], ["C", 0.1667, 1.0, 0.5414], ["C", 0.3333, 0.3333, 0.5414], ["C", 0.5, 0.6667, 0.5414], ["C", 0.5, 0.1667, 0.5414], ["C", 0.6667, 0.5, 0.5414], ["C", 0.8333, 0.8333, 0.5414], ["C", 0.6667, 1.0, 0.5414], ["C", 0.8333, 0.3333, 0.5414], ["C", 0.0, 0.6667, 0.5414], ["C", 0.0, 0.1667, 0.5414], ["Si", 0.1667, 0.5, 0.4992], ["Si", 0.3333, 0.8333, 0.4992], ["Si", 0.1667, 1.0, 0.4992], ["Si", 0.3333, 0.3333, 0.4992], ["Si", 0.5, 0.6667, 0.4992], ["Si", 0.5, 0.1667, 0.4992], ["Si", 0.6667, 0.5, 0.4992], ["Si", 0.8333, 0.8333, 0.4992], ["Si", 0.6667, 1.0, 0.4992], ["Si", 0.8333, 0.3333, 0.4992], ["Si", 0.0, 0.6667, 0.4992], ["Si", 0.0, 0.1667, 0.4992], ["C", 0.1667, 0.6667, 0.4851], ["C", 0.3333, 0.0, 0.4851], ["C", 0.1667, 0.1667, 0.4851], ["C", 0.3333, 0.5, 0.4851], ["C", 0.5, 0.8333, 0.4851], ["C", 0.5, 0.3333, 0.4851], ["C", 0.6667, 0.6667, 0.4851], ["C", 0.8333, 0.0, 0.4851], ["C", 0.6667, 0.1667, 0.4851], ["C", 0.8333, 0.5, 0.4851], ["C", 0.0, 0.8333, 0.4851], ["C", 0.0, 0.3333, 0.4851], ["Si", 0.1667, 0.6667, 0.443], ["Si", 0.3333, 0.0, 0.443], ["Si", 0.1667, 0.1667, 0.443], ["Si", 0.3333, 0.5, 0.443], ["Si", 0.5, 0.8333, 0.443], ["Si", 0.5, 0.3333, 0.443], ["Si", 0.6667, 0.6667, 0.443], ["Si", 0.8333, 0.0, 0.443], ["Si", 0.6667, 0.1667, 0.443], ["Si", 0.8333, 0.5, 0.443], ["Si", 0.0, 0.8333, 0.443], ["Si", 0.0, 0.3333, 0.443], ["C", 1.0, 0.5, 0.4291], ["C", 0.1667, 0.8333, 0.4291], ["C", 0.0, 0.0, 0.4291], ["C", 0.1667, 0.3333, 0.4291], ["C", 0.3333, 0.6667, 0.4291], ["C", 0.3333, 0.1667, 0.4291], ["C", 0.5, 0.5, 0.4291], ["C", 0.6667, 0.8333, 0.4291], ["C", 0.5, 1.0, 0.4291], ["C", 0.6667, 0.3333, 0.4291], ["C", 0.8333, 0.6667, 0.4291], ["C", 0.8333, 0.1667, 0.4291], ["Si", 1.0, 0.5, 0.3868], ["Si", 0.1667, 0.8333, 0.3868], ["Si", 0.0, 0.0, 0.3868], ["Si", 0.1667, 0.3333, 0.3868], ["Si", 0.3333, 0.6667, 0.3868], ["Si", 0.3333, 0.1667, 0.3868], ["Si", 0.5, 0.5, 0.3868], ["Si", 0.6667, 0.8333, 0.3868], ["Si", 0.5, 1.0, 0.3868], ["Si", 0.6667, 0.3333, 0.3868], ["Si", 0.8333, 0.6667, 0.3868], ["Si", 0.8333, 0.1667, 0.3868], ["C", 0.1667, 0.6667, 0.3727], ["C", 0.3333, 0.0, 0.3727], ["C", 0.1667, 0.1667, 0.3727], ["C", 0.3333, 0.5, 0.3727], ["C", 0.5, 0.8333, 0.3727], ["C", 0.5, 0.3333, 0.3727], ["C", 0.6667, 0.6667, 0.3727], ["C", 0.8333, 0.0, 0.3727], ["C", 0.6667, 0.1667, 0.3727], ["C", 0.8333, 0.5, 0.3727], ["C", 0.0, 0.8333, 0.3727], ["C", 0.0, 0.3333, 0.3727], ["H", 0.1667, 0.6667, 0.3488], ["H", 0.3333, 0.0, 0.3488], ["H", 0.1667, 0.1667, 0.3488], ["H", 0.3333, 0.5, 0.3488], ["H", 0.5, 0.8333, 0.3488], ["H", 0.5, 0.3333, 0.3488], ["H", 0.6667, 0.6667, 0.3488], ["H", 0.8333, 0.0, 0.3488], ["H", 0.6667, 0.1667, 0.3488], ["H", 0.8333, 0.5, 0.3488], ["H", 0.0, 0.8333, 0.3488], ["H", 0.0, 0.3333, 0.3488], ["Si", 0.9986, 0.497, 0.9977], ["Si", 0.1625, 0.8356, 0.9997], ["Si", 0.9992, 0.0045, 0.0016], ["Si", 0.1612, 0.3327, 0.0004], ["Si", 0.3282, 0.6647, 0.9994], ["Si", 0.3337, 0.1696, 0.9992], ["Si", 0.4951, 0.5064, 0.9987], ["Si", 0.665, 0.8388, 0.0027], ["Si", 0.4986, 0.0024, 0.9998], ["Si", 0.6632, 0.339, 0.9967], ["Si", 0.832, 0.6785, 0.9979], ["Si", 0.8309, 0.169, 0.0012], ["C", 0.1626, 0.6662, 0.0127], ["C", 0.3312, 0.0014, 0.014], ["C", 0.1671, 0.1693, 0.0137], ["C", 0.3286, 0.4996, 0.0142], ["C", 0.4953, 0.8335, 0.0138], ["C", 0.4997, 0.3397, 0.0127], ["C", 0.6641, 0.669, 0.014], ["C", 0.8326, 0.0045, 0.0158], ["C", 0.665, 0.1727, 0.0133], ["C", 0.833, 0.5064, 0.01], ["C", 0.9973, 0.8365, 0.0146], ["C", 0.9975, 0.335, 0.0152], ["Si", 0.1657, 0.6661, 0.0554], ["Si", 0.3329, 0.0002, 0.0559], ["Si", 0.1671, 0.1671, 0.0561], ["Si", 0.3325, 0.4997, 0.0561], ["Si", 0.4986, 0.8332, 0.0561], ["Si", 0.5003, 0.3346, 0.0553], ["Si", 0.6664, 0.6664, 0.0561], ["Si", 0.8335, 0.001, 0.057], ["Si", 0.6662, 0.1683, 0.0557], ["Si", 0.8333, 0.5012, 0.0547], ["Si", 0.9992, 0.8334, 0.0563], ["Si", 0.9998, 0.334, 0.0565], ["C", 0.1667, 0.5, 0.0701], ["C", 0.3333, 0.8333, 0.0701], ["C", 0.1667, 1.0, 0.0701], ["C", 0.3333, 0.3333, 0.0701], ["C", 0.5, 0.6667, 0.0701], ["C", 0.5, 0.1667, 0.0701], ["C", 0.6667, 0.5, 0.0701], ["C", 0.8333, 0.8333, 0.0701], ["C", 0.6667, 1.0, 0.0701], ["C", 0.8333, 0.3333, 0.0701], ["C", 0.0, 0.6667, 0.0701], ["C", 0.0, 0.1667, 0.0701], ["Si", 0.1667, 0.5, 0.1124], ["Si", 0.3333, 0.8333, 0.1124], ["Si", 0.1667, 1.0, 0.1124], ["Si", 0.3333, 0.3333, 0.1124], ["Si", 0.5, 0.6667, 0.1124], ["Si", 0.5, 0.1667, 0.1124], ["Si", 0.6667, 0.5, 0.1124], ["Si", 0.8333, 0.8333, 0.1124], ["Si", 0.6667, 1.0, 0.1124], ["Si", 0.8333, 0.3333, 0.1124], ["Si", 0.0, 0.6667, 0.1124], ["Si", 0.0, 0.1667, 0.1124], ["C", 0.1667, 0.6667, 0.1264], ["C", 0.3333, 0.0, 0.1264], ["C", 0.1667, 0.1667, 0.1264], ["C", 0.3333, 0.5, 0.1264], ["C", 0.5, 0.8333, 0.1264], ["C", 0.5, 0.3333, 0.1264], ["C", 0.6667, 0.6667, 0.1264], ["C", 0.8333, 0.0, 0.1264], ["C", 0.6667, 0.1667, 0.1264], ["C", 0.8333, 0.5, 0.1264], ["C", 0.0, 0.8333, 0.1264], ["C", 0.0, 0.3333, 0.1264], ["Si", 0.1667, 0.6667, 0.1686], ["Si", 0.3333, 0.0, 0.1686], ["Si", 0.1667, 0.1667, 0.1686], ["Si", 0.3333, 0.5, 0.1686], ["Si", 0.5, 0.8333, 0.1686], ["Si", 0.5, 0.3333, 0.1686], ["Si", 0.6667, 0.6667, 0.1686], ["Si", 0.8333, 0.0, 0.1686], ["Si", 0.6667, 0.1667, 0.1686], ["Si", 0.8333, 0.5, 0.1686], ["Si", 0.0, 0.8333, 0.1686], ["Si", 0.0, 0.3333, 0.1686], ["C", 1.0, 0.5, 0.1825], ["C", 0.1667, 0.8333, 0.1825], ["C", 0.0, 0.0, 0.1825], ["C", 0.1667, 0.3333, 0.1825], ["C", 0.3333, 0.6667, 0.1825], ["C", 0.3333, 0.1667, 0.1825], ["C", 0.5, 0.5, 0.1825], ["C", 0.6667, 0.8333, 0.1825], ["C", 0.5, 1.0, 0.1825], ["C", 0.6667, 0.3333, 0.1825], ["C", 0.8333, 0.6667, 0.1825], ["C", 0.8333, 0.1667, 0.1825], ["Si", 1.0, 0.5, 0.2247], ["Si", 0.1667, 0.8333, 0.2247], ["Si", 0.0, 0.0, 0.2247], ["Si", 0.1667, 0.3333, 0.2247], ["Si", 0.3333, 0.6667, 0.2247], ["Si", 0.3333, 0.1667, 0.2247], ["Si", 0.5, 0.5, 0.2247], ["Si", 0.6667, 0.8333, 0.2247], ["Si", 0.5, 1.0, 0.2247], ["Si", 0.6667, 0.3333, 0.2247], ["Si", 0.8333, 0.6667, 0.2247], ["Si", 0.8333, 0.1667, 0.2247], ["C", 0.1667, 0.6667, 0.2388], ["C", 0.3333, 0.0, 0.2388], ["C", 0.1667, 0.1667, 0.2388], ["C", 0.3333, 0.5, 0.2388], ["C", 0.5, 0.8333, 0.2388], ["C", 0.5, 0.3333, 0.2388], ["C", 0.6667, 0.6667, 0.2388], ["C", 0.8333, 0.0, 0.2388], ["C", 0.6667, 0.1667, 0.2388], ["C", 0.8333, 0.5, 0.2388], ["C", 0.0, 0.8333, 0.2388], ["C", 0.0, 0.3333, 0.2388], ["H", 0.1667, 0.6667, 0.2627], ["H", 0.3333, 0.0, 0.2627], ["H", 0.1667, 0.1667, 0.2627], ["H", 0.3333, 0.5, 0.2627], ["H", 0.5, 0.8333, 0.2627], ["H", 0.5, 0.3333, 0.2627], ["H", 0.6667, 0.6667, 0.2627], ["H", 0.8333, 0.0, 0.2627], ["H", 0.6667, 0.1667, 0.2627], ["H", 0.8333, 0.5, 0.2627], ["H", 0.0, 0.8333, 0.2627], ["H", 0.0, 0.3333, 0.2627], ["O", 0.1524, 0.311, 0.7507], ["O", 0.8283, 0.7166, 0.9611], ["O", 0.4992, 0.5144, 0.6459], ["O", 0.9956, 0.6661, 0.6939], ["Si", 0.7625, 0.2682, 0.8358], ["O", 0.9602, 0.0825, 0.8674], ["Si", 0.0495, 0.5655, 0.7186], ["Al", 0.8556, 0.9494, 0.7494], ["O", 0.3962, 0.8023, 0.8064], ["O", 0.6038, 0.5052, 0.9064], ["O", 0.5057, 0.0119, 0.964], ["O", 0.8605, 0.2103, 0.6498], ["O", 0.5106, 0.7356, 0.9213], ["O", 0.8112, 0.4119, 0.8173], ["Si", 0.5369, 0.1103, 0.881], ["O", 0.6893, 0.7775, 0.8738], ["Si", 0.1887, 0.1794, 0.6612], ["Si", 0.3481, 0.1333, 0.7132], ["O", 0.5151, 0.022, 0.6485], ["O", 0.9925, 0.1748, 0.6965], ["O", 0.1515, 0.3591, 0.8682], ["O", 0.3988, 0.0577, 0.799], ["O", 0.6672, 0.604, 0.7455], ["Al", 0.6339, 0.8683, 0.9], ["Si", 0.6829, 0.6197, 0.8798], ["O", 0.4613, 0.308, 0.8116], ["O", 0.621, 0.2301, 0.8551], ["Si", 0.3051, 0.401, 0.8845], ["Al", 0.4121, 0.6596, 0.7922], ["Si", 0.0177, 0.0509, 0.8336], ["O", 0.1492, 0.8271, 0.8106], ["O", 0.7185, 0.8813, 0.7194], ["O", 0.9757, 0.4106, 0.6992], ["Si", 0.6764, 0.0139, 0.723], ["O", 0.489, 0.6299, 0.6957], ["O", 0.3081, 0.255, 0.8912], ["Si", 0.4954, 0.6524, 0.6608], ["O", 0.3725, 0.0602, 0.865], ["O", 0.6383, 0.8016, 0.6483], ["Al", 0.3487, 0.7761, 0.7355], ["Si", 0.7123, 0.6679, 0.7818], ["O", 0.8465, 0.1786, 0.9646], ["O", 0.9729, 0.2671, 0.9141], ["O", 0.0814, 0.9455, 0.9015], ["O", 0.3214, 0.6455, 0.9632], ["O", 0.8402, 0.6378, 0.7931], ["O", 0.2223, 0.6985, 0.7048], ["Al", 0.8465, 0.4533, 0.7806], ["O", 0.9578, 0.3528, 0.7789], ["O", 0.9943, 0.4609, 0.9611], ["O", 0.6853, 0.8561, 0.9666], ["O", 0.7883, 0.0812, 0.7526], ["Si", 0.8288, 0.8684, 0.9516], ["O", 0.5057, 0.2086, 0.6992], ["Al", 0.675, 0.4, 0.9217], ["O", 0.2754, 0.8453, 0.7597], ["Si", 0.9906, 0.2508, 0.8789], ["Si", 0.9911, 0.312, 0.9493], ["O", 0.6856, 0.5543, 0.8475], ["O", 0.6704, 0.3243, 0.6464], ["O", 0.7369, 0.4758, 0.6928], ["Si", 0.9508, 0.6097, 0.8885], ["O", 0.1886, 0.1198, 0.834], ["O", 0.3261, 0.1754, 0.6459], ["O", 0.2488, 0.499, 0.7949], ["Al", 0.7237, 0.4758, 0.7308], ["O", 0.5598, 0.2109, 0.9108], ["O", 0.96, 0.0998, 0.8055], ["O", 0.3449, 0.1707, 0.9633], ["O", 0.908, 0.5351, 0.7429], ["O", 0.3236, 0.9957, 0.9188], ["O", 0.4864, 0.5286, 0.9624], ["O", 0.2425, 0.2006, 0.6971], ["O", 0.1367, 0.3212, 0.9638], ["O", 0.1442, 0.8296, 0.9643], ["O", 0.4518, 0.6988, 0.7528], ["O", 0.1771, 0.8362, 0.6472], ["Al", 0.1077, 0.1792, 0.725], ["O", 0.5532, 0.6014, 0.7995], ["Al", 0.9765, 0.7323, 0.826], ["O", 0.858, 0.7029, 0.891], ["O", 0.3544, 0.6586, 0.6475], ["Al", 0.176, 0.8136, 0.6845], ["Al", 0.4553, 0.1184, 0.9445], ["O", 0.9855, 0.6255, 0.8535], ["Si", 0.9066, 0.2495, 0.6847], ["O", 0.1791, 0.3175, 0.6476], ["Al", 0.4803, 0.229, 0.777], ["Al", 0.5933, 0.1761, 0.671], ["Si", 0.1324, 0.4268, 0.7689], ["Al", 0.5187, 0.4746, 0.8304], ["O", 0.4203, 0.4947, 0.8584], ["O", 0.5914, 0.997, 0.8862], ["O", 0.8287, 0.6594, 0.6471], ["Si", 0.8665, 0.5617, 0.6691], ["O", 0.7176, 0.1399, 0.8116], ["O", 0.8161, 0.9156, 0.9174], ["O", 0.3079, 0.4788, 0.9155], ["O", 0.8354, 0.4563, 0.9025], ["O", 0.0261, 0.0089, 0.7396], ["O", 0.1485, 0.5535, 0.7463], ["Si", 0.4094, 0.5962, 0.9404], ["Al", 0.8554, 0.1634, 0.789], ["Al", 0.3563, 0.1348, 0.8305], ["O", 0.7645, 0.834, 0.7781], ["O", 0.732, 0.1491, 0.698], ["Al", 0.1512, 0.8476, 0.9266], ["O", 0.8834, 0.2761, 0.8585], ["O", 0.0434, 0.0322, 0.6491], ["Si", 0.3008, 0.873, 0.7946], ["O", 0.2509, 0.9685, 0.7046], ["O", 0.0945, 0.6903, 0.9077], ["O", 0.661, 0.3523, 0.7623], ["O", 0.9634, 0.5127, 0.6478], ["O", 0.3632, 0.1893, 0.7471], ["Al", 0.2588, 0.079, 0.8936], ["O", 0.9812, 0.9963, 0.9649], ["Al", 0.9085, 0.8918, 0.8845], ["O", 0.6485, 0.3369, 0.9598], ["O", 0.5069, 0.9377, 0.7226], ["O", 0.9449, 0.8754, 0.8406], ["Al", 0.5786, 0.6965, 0.728]]}, "structure_after_r2scan": {"lattice_angstrom": [[9.228, 5.328, 0.0], [-9.228, 5.328, 0.0], [0.0, 0.0, 44.812]], "sites_fractional": [["Si", 0.9954, 0.5021, 0.612], ["Si", 0.1708, 0.8334, 0.6121], ["Si", 0.008, 0.0022, 0.6126], ["Si", 0.1718, 0.3329, 0.6112], ["Si", 0.3354, 0.6648, 0.6112], ["Si", 0.3362, 0.1665, 0.6095], ["Si", 0.5022, 0.4993, 0.61], ["Si", 0.6648, 0.8299, 0.6124], ["Si", 0.5042, 0.0017, 0.6123], ["Si", 0.6686, 0.3305, 0.6106], ["Si", 0.8336, 0.6655, 0.611], ["Si", 0.8401, 0.173, 0.6132], ["C", 0.1675, 0.6649, 0.5985], ["C", 0.3367, 0.9998, 0.5976], ["C", 0.1686, 0.1667, 0.5962], ["C", 0.3346, 0.4988, 0.5968], ["C", 0.5011, 0.834, 0.5978], ["C", 0.5028, 0.3331, 0.5972], ["C", 0.6693, 0.6677, 0.597], ["C", 0.8362, 0.0008, 0.601], ["C", 0.6719, 0.1658, 0.5974], ["C", 0.8318, 0.4995, 0.5965], ["C", 0.0023, 0.8337, 0.5985], ["C", 0.0048, 0.3375, 0.599], ["Si", 0.1667, 0.666, 0.5558], ["Si", 0.3339, 0.9996, 0.5554], ["Si", 0.1667, 0.1665, 0.5548], ["Si", 0.333, 0.4994, 0.555], ["Si", 0.5001, 0.8337, 0.5556], ["Si", 0.5006, 0.3335, 0.555], ["Si", 0.6672, 0.6669, 0.5552], ["Si", 0.8335, 1.0, 0.5564], ["Si", 0.6678, 0.1662, 0.5555], ["Si", 0.8328, 0.4997, 0.555], ["Si", 0.0004, 0.8337, 0.5558], ["Si", 0.0008, 0.3344, 0.5559], ["C", 0.1667, 0.5, 0.5414], ["C", 0.3333, 0.8333, 0.5414], ["C", 0.1667, 1.0, 0.5414], ["C", 0.3333, 0.3333, 0.5414], ["C", 0.5, 0.6667, 0.5414], ["C", 0.5, 0.1667, 0.5414], ["C", 0.6667, 0.5, 0.5414], ["C", 0.8333, 0.8333, 0.5414], ["C", 0.6667, 1.0, 0.5414], ["C", 0.8333, 0.3333, 0.5414], ["C", 0.0, 0.6667, 0.5414], ["C", 0.0, 0.1667, 0.5414], ["Si", 0.1667, 0.5, 0.4992], ["Si", 0.3333, 0.8333, 0.4992], ["Si", 0.1667, 1.0, 0.4992], ["Si", 0.3333, 0.3333, 0.4992], ["Si", 0.5, 0.6667, 0.4992], ["Si", 0.5, 0.1667, 0.4992], ["Si", 0.6667, 0.5, 0.4992], ["Si", 0.8333, 0.8333, 0.4992], ["Si", 0.6667, 1.0, 0.4992], ["Si", 0.8333, 0.3333, 0.4992], ["Si", 0.0, 0.6667, 0.4992], ["Si", 0.0, 0.1667, 0.4992], ["C", 0.1667, 0.6667, 0.4851], ["C", 0.3333, 0.0, 0.4851], ["C", 0.1667, 0.1667, 0.4851], ["C", 0.3333, 0.5, 0.4851], ["C", 0.5, 0.8333, 0.4851], ["C", 0.5, 0.3333, 0.4851], ["C", 0.6667, 0.6667, 0.4851], ["C", 0.8333, 0.0, 0.4851], ["C", 0.6667, 0.1667, 0.4851], ["C", 0.8333, 0.5, 0.4851], ["C", 0.0, 0.8333, 0.4851], ["C", 0.0, 0.3333, 0.4851], ["Si", 0.1667, 0.6667, 0.443], ["Si", 0.3333, 0.0, 0.443], ["Si", 0.1667, 0.1667, 0.443], ["Si", 0.3333, 0.5, 0.443], ["Si", 0.5, 0.8333, 0.443], ["Si", 0.5, 0.3333, 0.443], ["Si", 0.6667, 0.6667, 0.443], ["Si", 0.8333, 0.0, 0.443], ["Si", 0.6667, 0.1667, 0.443], ["Si", 0.8333, 0.5, 0.443], ["Si", 0.0, 0.8333, 0.443], ["Si", 0.0, 0.3333, 0.443], ["C", 1.0, 0.5, 0.4291], ["C", 0.1667, 0.8333, 0.4291], ["C", 0.0, 0.0, 0.4291], ["C", 0.1667, 0.3333, 0.4291], ["C", 0.3333, 0.6667, 0.4291], ["C", 0.3333, 0.1667, 0.4291], ["C", 0.5, 0.5, 0.4291], ["C", 0.6667, 0.8333, 0.4291], ["C", 0.5, 1.0, 0.4291], ["C", 0.6667, 0.3333, 0.4291], ["C", 0.8333, 0.6667, 0.4291], ["C", 0.8333, 0.1667, 0.4291], ["Si", 1.0, 0.5, 0.3868], ["Si", 0.1667, 0.8333, 0.3868], ["Si", 0.0, 0.0, 0.3868], ["Si", 0.1667, 0.3333, 0.3868], ["Si", 0.3333, 0.6667, 0.3868], ["Si", 0.3333, 0.1667, 0.3868], ["Si", 0.5, 0.5, 0.3868], ["Si", 0.6667, 0.8333, 0.3868], ["Si", 0.5, 1.0, 0.3868], ["Si", 0.6667, 0.3333, 0.3868], ["Si", 0.8333, 0.6667, 0.3868], ["Si", 0.8333, 0.1667, 0.3868], ["C", 0.1667, 0.6667, 0.3727], ["C", 0.3333, 0.0, 0.3727], ["C", 0.1667, 0.1667, 0.3727], ["C", 0.3333, 0.5, 0.3727], ["C", 0.5, 0.8333, 0.3727], ["C", 0.5, 0.3333, 0.3727], ["C", 0.6667, 0.6667, 0.3727], ["C", 0.8333, 0.0, 0.3727], ["C", 0.6667, 0.1667, 0.3727], ["C", 0.8333, 0.5, 0.3727], ["C", 0.0, 0.8333, 0.3727], ["C", 0.0, 0.3333, 0.3727], ["H", 0.1667, 0.6667, 0.3488], ["H", 0.3333, 0.0, 0.3488], ["H", 0.1667, 0.1667, 0.3488], ["H", 0.3333, 0.5, 0.3488], ["H", 0.5, 0.8333, 0.3488], ["H", 0.5, 0.3333, 0.3488], ["H", 0.6667, 0.6667, 0.3488], ["H", 0.8333, 0.0, 0.3488], ["H", 0.6667, 0.1667, 0.3488], ["H", 0.8333, 0.5, 0.3488], ["H", 0.0, 0.8333, 0.3488], ["H", 0.0, 0.3333, 0.3488], ["Si", 0.9977, 0.4934, 0.9979], ["Si", 0.1617, 0.8317, 1.0], ["Si", 0.9982, 0.0007, 0.0017], ["Si", 0.1608, 0.3296, 0.0008], ["Si", 0.3285, 0.6615, 0.9995], ["Si", 0.3329, 0.1656, 0.9993], ["Si", 0.4944, 0.502, 0.9993], ["Si", 0.6646, 0.8355, 0.0027], ["Si", 0.4977, 0.9984, 0.0003], ["Si", 0.662, 0.334, 0.9972], ["Si", 0.8312, 0.6738, 0.9985], ["Si", 0.83, 0.1653, 0.0016], ["C", 0.1626, 0.6632, 0.0125], ["C", 0.3302, 0.9979, 0.0142], ["C", 0.1663, 0.1661, 0.0136], ["C", 0.3281, 0.4966, 0.0143], ["C", 0.4952, 0.8304, 0.0139], ["C", 0.4989, 0.3361, 0.0128], ["C", 0.6633, 0.6657, 0.0141], ["C", 0.832, 0.0014, 0.0158], ["C", 0.6643, 0.169, 0.0136], ["C", 0.8321, 0.5024, 0.01], ["C", 0.997, 0.8333, 0.0146], ["C", 0.9968, 0.3321, 0.0153], ["Si", 0.1658, 0.6654, 0.0554], ["Si", 0.3326, 0.9995, 0.0559], ["Si", 0.1669, 0.1664, 0.056], ["Si", 0.3323, 0.4991, 0.0561], ["Si", 0.4986, 0.8325, 0.0561], ["Si", 0.5001, 0.3339, 0.0554], ["Si", 0.6662, 0.6659, 0.0561], ["Si", 0.8334, 0.0005, 0.057], ["Si", 0.6662, 0.1676, 0.0558], ["Si", 0.8331, 0.5005, 0.0548], ["Si", 0.9992, 0.833, 0.0563], ["Si", 0.9997, 0.3335, 0.0566], ["C", 0.1667, 0.5, 0.0701], ["C", 0.3333, 0.8333, 0.0701], ["C", 0.1667, 1.0, 0.0701], ["C", 0.3333, 0.3333, 0.0701], ["C", 0.5, 0.6667, 0.0701], ["C", 0.5, 0.1667, 0.0701], ["C", 0.6667, 0.5, 0.0701], ["C", 0.8333, 0.8333, 0.0701], ["C", 0.6667, 1.0, 0.0701], ["C", 0.8333, 0.3333, 0.0701], ["C", 0.0, 0.6667, 0.0701], ["C", 0.0, 0.1667, 0.0701], ["Si", 0.1667, 0.5, 0.1124], ["Si", 0.3333, 0.8333, 0.1124], ["Si", 0.1667, 1.0, 0.1124], ["Si", 0.3333, 0.3333, 0.1124], ["Si", 0.5, 0.6667, 0.1124], ["Si", 0.5, 0.1667, 0.1124], ["Si", 0.6667, 0.5, 0.1124], ["Si", 0.8333, 0.8333, 0.1124], ["Si", 0.6667, 1.0, 0.1124], ["Si", 0.8333, 0.3333, 0.1124], ["Si", 0.0, 0.6667, 0.1124], ["Si", 0.0, 0.1667, 0.1124], ["C", 0.1667, 0.6667, 0.1264], ["C", 0.3333, 0.0, 0.1264], ["C", 0.1667, 0.1667, 0.1264], ["C", 0.3333, 0.5, 0.1264], ["C", 0.5, 0.8333, 0.1264], ["C", 0.5, 0.3333, 0.1264], ["C", 0.6667, 0.6667, 0.1264], ["C", 0.8333, 0.0, 0.1264], ["C", 0.6667, 0.1667, 0.1264], ["C", 0.8333, 0.5, 0.1264], ["C", 0.0, 0.8333, 0.1264], ["C", 0.0, 0.3333, 0.1264], ["Si", 0.1667, 0.6667, 0.1686], ["Si", 0.3333, 0.0, 0.1686], ["Si", 0.1667, 0.1667, 0.1686], ["Si", 0.3333, 0.5, 0.1686], ["Si", 0.5, 0.8333, 0.1686], ["Si", 0.5, 0.3333, 0.1686], ["Si", 0.6667, 0.6667, 0.1686], ["Si", 0.8333, 0.0, 0.1686], ["Si", 0.6667, 0.1667, 0.1686], ["Si", 0.8333, 0.5, 0.1686], ["Si", 0.0, 0.8333, 0.1686], ["Si", 0.0, 0.3333, 0.1686], ["C", 1.0, 0.5, 0.1825], ["C", 0.1667, 0.8333, 0.1825], ["C", 0.0, 0.0, 0.1825], ["C", 0.1667, 0.3333, 0.1825], ["C", 0.3333, 0.6667, 0.1825], ["C", 0.3333, 0.1667, 0.1825], ["C", 0.5, 0.5, 0.1825], ["C", 0.6667, 0.8333, 0.1825], ["C", 0.5, 1.0, 0.1825], ["C", 0.6667, 0.3333, 0.1825], ["C", 0.8333, 0.6667, 0.1825], ["C", 0.8333, 0.1667, 0.1825], ["Si", 1.0, 0.5, 0.2247], ["Si", 0.1667, 0.8333, 0.2247], ["Si", 0.0, 0.0, 0.2247], ["Si", 0.1667, 0.3333, 0.2247], ["Si", 0.3333, 0.6667, 0.2247], ["Si", 0.3333, 0.1667, 0.2247], ["Si", 0.5, 0.5, 0.2247], ["Si", 0.6667, 0.8333, 0.2247], ["Si", 0.5, 1.0, 0.2247], ["Si", 0.6667, 0.3333, 0.2247], ["Si", 0.8333, 0.6667, 0.2247], ["Si", 0.8333, 0.1667, 0.2247], ["C", 0.1667, 0.6667, 0.2388], ["C", 0.3333, 0.0, 0.2388], ["C", 0.1667, 0.1667, 0.2388], ["C", 0.3333, 0.5, 0.2388], ["C", 0.5, 0.8333, 0.2388], ["C", 0.5, 0.3333, 0.2388], ["C", 0.6667, 0.6667, 0.2388], ["C", 0.8333, 0.0, 0.2388], ["C", 0.6667, 0.1667, 0.2388], ["C", 0.8333, 0.5, 0.2388], ["C", 0.0, 0.8333, 0.2388], ["C", 0.0, 0.3333, 0.2388], ["H", 0.1667, 0.6667, 0.2627], ["H", 0.3333, 0.0, 0.2627], ["H", 0.1667, 0.1667, 0.2627], ["H", 0.3333, 0.5, 0.2627], ["H", 0.5, 0.8333, 0.2627], ["H", 0.5, 0.3333, 0.2627], ["H", 0.6667, 0.6667, 0.2627], ["H", 0.8333, 0.0, 0.2627], ["H", 0.6667, 0.1667, 0.2627], ["H", 0.8333, 0.5, 0.2627], ["H", 0.0, 0.8333, 0.2627], ["H", 0.0, 0.3333, 0.2627], ["O", 0.1516, 0.2929, 0.751], ["O", 0.8272, 0.7093, 0.9615], ["O", 0.4994, 0.5122, 0.6464], ["O", 0.9993, 0.6563, 0.6946], ["Si", 0.7621, 0.2495, 0.8359], ["O", 0.9605, 0.0667, 0.8677], ["Si", 0.0511, 0.5519, 0.7185], ["Al", 0.8586, 0.9327, 0.7496], ["O", 0.399, 0.786, 0.8072], ["O", 0.6036, 0.4896, 0.9066], ["O", 0.5036, 0.0047, 0.9645], ["O", 0.8591, 0.2011, 0.6501], ["O", 0.5121, 0.72, 0.9209], ["O", 0.8112, 0.3938, 0.8175], ["Si", 0.5367, 0.0945, 0.8815], ["O", 0.6897, 0.7604, 0.8736], ["Si", 0.1897, 0.1733, 0.6612], ["Si", 0.3515, 0.1225, 0.7132], ["O", 0.5147, 0.0158, 0.6487], ["O", 0.9935, 0.162, 0.6968], ["O", 0.1504, 0.3424, 0.8688], ["O", 0.3994, 0.0403, 0.7992], ["O", 0.6669, 0.5873, 0.7459], ["Al", 0.6341, 0.852, 0.8996], ["Si", 0.6834, 0.6029, 0.88], ["O", 0.4609, 0.2902, 0.8118], ["O", 0.619, 0.2102, 0.8548], ["Si", 0.3048, 0.3865, 0.885], ["Al", 0.4146, 0.6439, 0.7925], ["Si", 0.0193, 0.0348, 0.8341], ["O", 0.1516, 0.8088, 0.8114], ["O", 0.7222, 0.8664, 0.7198], ["O", 0.9766, 0.3975, 0.6991], ["Si", 0.6816, 0.0007, 0.7232], ["O", 0.4854, 0.6282, 0.696], ["O", 0.3086, 0.241, 0.8922], ["Si", 0.4945, 0.65, 0.6609], ["O", 0.3724, 0.0441, 0.8655], ["O", 0.6379, 0.7992, 0.6488], ["Al", 0.3531, 0.7618, 0.7354], ["Si", 0.7138, 0.6515, 0.7822], ["O", 0.8453, 0.1736, 0.965], ["O", 0.9729, 0.2554, 0.9146], ["O", 0.0807, 0.9301, 0.9013], ["O", 0.3236, 0.6402, 0.9631], ["O", 0.8407, 0.6214, 0.7938], ["O", 0.2247, 0.6862, 0.7051], ["Al", 0.847, 0.4336, 0.7807], ["O", 0.9603, 0.3379, 0.7794], ["O", 0.992, 0.4549, 0.9613], ["O", 0.6856, 0.8504, 0.9666], ["O", 0.7936, 0.0664, 0.7529], ["Si", 0.8279, 0.8599, 0.9518], ["O", 0.5116, 0.2021, 0.7], ["Al", 0.6763, 0.3864, 0.9222], ["O", 0.2773, 0.8261, 0.7602], ["Si", 0.9897, 0.2349, 0.8796], ["Si", 0.9895, 0.3059, 0.9497], ["O", 0.6838, 0.5343, 0.8481], ["O", 0.6712, 0.3201, 0.6468], ["O", 0.7415, 0.4705, 0.6933], ["Si", 0.9521, 0.595, 0.889], ["O", 0.1901, 0.1016, 0.8354], ["O", 0.3283, 0.1717, 0.6463], ["O", 0.2509, 0.4838, 0.7946], ["Al", 0.7239, 0.4587, 0.7311], ["O", 0.5624, 0.1975, 0.9109], ["O", 0.9645, 0.0845, 0.8057], ["O", 0.345, 0.1639, 0.9635], ["O", 0.9082, 0.5179, 0.7433], ["O", 0.3233, 0.985, 0.9193], ["O", 0.4841, 0.5186, 0.9629], ["O", 0.2435, 0.1876, 0.6973], ["O", 0.1357, 0.3173, 0.9642], ["O", 0.1426, 0.8231, 0.9646], ["O", 0.4545, 0.6832, 0.7533], ["O", 0.1752, 0.83, 0.6477], ["Al", 0.1074, 0.1628, 0.725], ["O", 0.5553, 0.5857, 0.8], ["Al", 0.978, 0.7163, 0.8264], ["O", 0.8579, 0.6868, 0.8914], ["O", 0.3535, 0.6562, 0.6477], ["Al", 0.1803, 0.8022, 0.6845], ["Al", 0.4549, 0.1114, 0.9449], ["O", 0.9863, 0.61, 0.854], ["Si", 0.9075, 0.2365, 0.6847], ["O", 0.1802, 0.3126, 0.6483], ["Al", 0.48, 0.2114, 0.7774], ["Al", 0.594, 0.1701, 0.6704], ["Si", 0.1343, 0.4117, 0.7687], ["Al", 0.5179, 0.4568, 0.8308], ["O", 0.4185, 0.4773, 0.8585], ["O", 0.5905, 0.9805, 0.8865], ["O", 0.8313, 0.6555, 0.6479], ["Si", 0.8692, 0.5564, 0.6692], ["O", 0.7206, 0.1222, 0.8115], ["O", 0.8153, 0.9014, 0.917], ["O", 0.3074, 0.4663, 0.9157], ["O", 0.8366, 0.4413, 0.9029], ["O", 0.029, 0.9934, 0.7397], ["O", 0.1496, 0.5377, 0.746], ["Si", 0.4079, 0.5848, 0.9408], ["Al", 0.8601, 0.1483, 0.7893], ["Al", 0.3573, 0.1169, 0.8307], ["O", 0.7673, 0.8179, 0.7783], ["O", 0.7348, 0.1364, 0.6987], ["Al", 0.1521, 0.8351, 0.9271], ["O", 0.8807, 0.2569, 0.8591], ["O", 0.0443, 0.0273, 0.6492], ["Si", 0.3026, 0.855, 0.795], ["O", 0.259, 0.9571, 0.7048], ["O", 0.0951, 0.6767, 0.9085], ["O", 0.6612, 0.3345, 0.7626], ["O", 0.9649, 0.5065, 0.6481], ["O", 0.364, 0.1745, 0.7473], ["Al", 0.2575, 0.0643, 0.8935], ["O", 0.9786, 0.9901, 0.965], ["Al", 0.9077, 0.8752, 0.8846], ["O", 0.6464, 0.3266, 0.9601], ["O", 0.5123, 0.9258, 0.7241], ["O", 0.9457, 0.8591, 0.841], ["Al", 0.5802, 0.6819, 0.7281]]}, "definitions": "The barrier for holes is the channel's valence edge less the insulator's, and that for electrons is the insulator's conduction edge less the channel's. By our own rule, the glass's valence edge passes over one filled level for every 20 anions, which in oxides usually puts it 0.2 to 0.7 eV under the highest, and with nitrogen can put it further. Its conduction edge passes over up to as many empty levels that are spread over fewer than ten atoms.", "run_times": ["r²SCAN and HSE06 on the channel's crystal (8 atoms): 8 s on 16 vCPUs (Intel Xeon).", "melt, quench and vibrations of the glass with PET-MAD, 6 runs (121 atoms): 1,973 to 2,787 s each on 4 vCPUs (AMD EPYC).", "r²SCAN relaxation of the glass in the DFT code, 6 runs (121 atoms): 88 to 274 s each on 16 vCPUs (AMD EPYC).", "levels of the glass in the DFT code, once with HSE06 and twice with dielectric-dependent PBE0, 6 runs (121 atoms): 221 to 248 s each on 16 vCPUs (AMD EPYC).", "melt and quench of the insulator on the channel with PET-MAD, 10 runs (290 atoms): 1,175 to 1,760 s each on 16 vCPUs (AMD EPYC).", "r²SCAN relaxation of the stack in the DFT code, 10 runs (386 atoms): 161 to 604 s each on 16 vCPUs (AMD EPYC, Intel Xeon)."]}